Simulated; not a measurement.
{"fragment": "SiHCl2", "formula": "SiHCl2", "covered_by": "Pt*, 28 in the cell, or 17.7 a nm²", "face": "PtSi(011)", "about": "Part of a network of reactions for the thermal atomic layer deposition of PtSi on itself. The slab was cut from the crystal at rev-vdW-DF2's lattice (a = 5.657, b = 3.626, c = 5.967 Å), and is 8.2 Å thick, with its lowest 50% of atoms held and Si outermost. In rev-vdW-DF2 it had the lowest surface energy of 37 endings of 9 low-index faces that aren't polar, each in its smallest cell, at chemical potentials midway between those of the film's equilibria with its two neighbouring solids. In rev-vdW-DF2's tests of this slab with Cl, CO and an adatom, a finer k-mesh than the energies' moved an energy of adsorption by up to 0.02 eV (1.4%), and more held layers by 0.11 eV (9.7%), where the percentages are of those energies' mean size.", "method": "Plane-wave PAW DFT in our DFT code. rev-vdW-DF2 made the structures and vibrations, from starts that learned potentials proposed, and r²SCAN+rVV10, optB88-vdW and RPBE are single points on those structures. optB88-vdW is close kin to rev-vdW-DF2, so their agreement shows little. RPBE has no dispersion, so it binds large fragments too weakly, to the slab and to each other. A star marks what is adsorbed. Energies are electronic, with no zero-point energy unless they say so. PET-MAD ran with D3 dispersion. The slab is Pt48Si48, with its lowest 48 atoms held, in a cell of 1.58 nm² by 27.5 Å, with a dipole correction. Its k-mesh is 2×2 shifted for structures and 2×2 shifted for energies, which are extrapolated from a Gaussian smearing of 0.2 eV. Each energy had a search for lower electronic states. rev-vdW-DF2's also tested for a magnet, and the other methods have spin only where it found one. In a bond or a structure the slab's atoms are marked (s) and the layer's (l), and z is from the slab's highest atom under the layer alone. Atoms count as bonded within 1.22 times the sum of their covalent radii plus 0.1 Å, and hollows of different stacking aren't told apart. Wavenumbers are with the slab held still, so by the reduced mass the stretch of a bond to one of its atoms is too low, by up to about half where that atom is much the lighter. The layer is held still too, so the stretch of a heavy atom's bond to one of its light atoms can be several times too low. The layer serves as the surface. Its atoms stay near their places in the lowest arrangement found in which all touch the slab, and none of the slab's moves by over about 1.8 Å. Each energy is taken against that layer alone. Whatever the equation names is added to the whole layer. Whether such a layer would form, or last at a process's temperature, isn't tested here.", "the_layer_alone_in_rev-vdW-DF2": {"copies_by_their_bonds": {"Pt to 1 Si": 14, "Pt to 1 Pt and 2 Si": 4, "Pt to 2 Pt and 1 Si": 4, "Pt to 1 Pt and 1 Si": 4, "Pt to 3 Pt and 2 Si": 2}, "contacts_of_bonding_length_between_copies": {"Pt–Pt": 84}, "it_rebuilds_the_face": "It moves atoms of the slab by up to about 1.1 Å."}, "known_errors": ["Against 9 binding energies of H, O and small molecules on Ru, Rh and Ir, derived from measurements, the mean absolute error was 0.33 eV (29% of the mean size) in rev-vdW-DF2, 0.49 (43%) in r²SCAN+rVV10, 0.33 (29%) in optB88-vdW and 0.29 (25%) in RPBE. In rev-vdW-DF2, all of them were too strong. RPBE's error is mostly that of NH₃ and two alkanes, which it binds too weakly or not at all. In rev-vdW-DF2, 7 differences between them of over 0.2 eV (0.61 on average) were 25% off, and 100% had the right sign. So rev-vdW-DF2 missed our pass mark (0.2 eV and 25%, with differences under 50% off and 85% right in sign). Trends between faces are barely tested. No measured case had a halogen, a precursor or a large ligand, or was on Mo or a compound.", "That check is of clean faces. Among spectators only two values were checked, water's binding among O on Ru and CO's barrier to burning among O on Rh (with 0.44 of a layer, against the measured 0.5), and the mean absolute error was 0.18 eV (20% of the mean size) in rev-vdW-DF2, 0.33 (37%) in r²SCAN+rVV10, 0.18 (21%) in optB88-vdW and 0.27 (30%) in RPBE. These are too few for a pass.", "A lower arrangement may exist. A fragment that is no step's reactant has seldom had such a start.", "Of 161 random states and tops on covered faces, a search twice as long from another seed found one lower by over 0.1 eV for 29 (18%), by 1.12 eV at most, and only a higher one for 25. It found one for 1 of the 2 that had none.", "In 14 random cases with no spin in the narrower cells, VASP's r²SCAN+rVV10 gave the saddles' heights over their two ends within 0.008 eV of this program's on average (1.0% of their mean size), and 0.04 eV at worst."], "search": "The learned potential PET-MAD relaxed 112 starts, and then 64 changes to the lowest. Another learned potential relaxed the lowest again, with more starts. DFT relaxed 5 of the proposed structures.", "reaction": "2 HCl(g) + SiH4(g) → SiHCl2* + 2.5 H2(g)", "its_energy_eV": {"covered": {"rev-vdW-DF2": -3.12, "r²SCAN+rVV10": -3.39, "optB88-vdW": -3.17, "RPBE": -2.06, "range": "1.33 eV, 45% of their mean size (0.27 eV without RPBE)", "signs": "agree"}, "clean": {"rev-vdW-DF2": -2.63, "r²SCAN+rVV10": -2.85, "optB88-vdW": -2.72, "RPBE": -1.92}}, "rise_from_the_clean_face_eV": {"rev-vdW-DF2": -0.5, "r²SCAN+rVV10": -0.54, "optB88-vdW": -0.45, "RPBE": -0.14, "range": "0.40 eV, 98% of their mean size (0.09 eV without RPBE)", "signs": "agree"}, "in_rev-vdW-DF2": {"bonded": "Cl to 1 Pt (×2); Si to 2 Pt", "bonded_on_the_clean_face": "Si to 1 Si", "bonds_to_the_slab_Å": {"Cl1–Pt(l)": [2.81], "Si2–Pt(l)": [2.3, 2.53], "Cl4–Pt(l)": [2.62]}, "own_bonds_Å": {"Cl1–Si2": 2.12, "Si2–H3": 1.49, "Si2–Cl4": 2.18}, "bader_charge_e": 0.47, "bader_charges_e": {"Cl1": -0.67, "Si2": 2.34, "H3": -0.59, "Cl4": -0.61}, "work_function_eV": {"the_layer_alone": 5.58, "with_it": 5.51}, "wavenumbers_cm-1": "25 57 68 122 142 173 295 411 447 688 729 2143", "structure_Å": "Cl1 0.00 0.00 3.87; Si2 1.56 -1.43 3.80; H3 1.30 -2.33 4.96; Cl4 3.18 -0.27 4.68; Pt(l) -0.85 0.44 1.23; Pt(l) 3.39 -0.89 2.15; Pt(l) 1.35 -2.73 1.92"}, "doubts": ["Some of these results are doubtful; see the notes after them."], "notes_on_the_results": {"doubts": ["In rev-vdW-DF2 2 of 5 starts of SiHCl2* didn't stay as they were. The lowest of those became SiCl2* + H*, 0.62 eV below the given state, which may be short-lived."]}, "run_times": ["a search for a fragment's layers with the learned potential PET-MAD (128 atoms): 9,086 s on 16 vCPUs (AMD EPYC).", "anneals by molecular dynamics, and relaxations with a learned potential, and not DFT (124 atoms): 121 s on one shared H100.", "relaxations with a learned potential, and not DFT, 2 runs (124 to 128 atoms): 1 to 22 s each on one shared H100.", "rev-vdW-DF2 relaxation of a slab in our DFT code, 10 runs (124 to 128 atoms): 151 to 812 s each on 16 vCPUs (AMD EPYC, Intel Xeon).", "rev-vdW-DF2 single point on a slab in our DFT code, with a search for lower electronic states, 5 runs (124 to 128 atoms): 82 to 1,051 s each on 16 vCPUs (AMD EPYC, Intel Xeon).", "a search for a fragment's poses with the learned potential PET-MAD (128 atoms): 1,196 s on 16 vCPUs (Intel Xeon).", "r²SCAN+rVV10 single point on a slab in our DFT code, with a search for lower electronic states, 2 runs (124 to 128 atoms): 271 to 641 s each on 16 vCPUs (AMD EPYC, Intel Xeon).", "optB88-vdW single point on a slab in our DFT code, with a search for lower electronic states, 2 runs (124 to 128 atoms): 65 to 150 s each on 16 vCPUs (AMD EPYC, Intel Xeon).", "RPBE single point on a slab in our DFT code, with a search for lower electronic states, 2 runs (124 to 128 atoms): 66 to 118 s each on 16 vCPUs (Intel Xeon).", "rev-vdW-DF2 force constants of an adsorbate by finite differences in our DFT code (128 atoms): 1,310 s on 16 vCPUs (Intel Xeon)."]}